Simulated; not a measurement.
{"formula": "AlNb4Te8", "space_group": "R3m", "property": "magnetic ground state among collinear orders", "method": {"name": "r²SCAN+rVV10", "program": "dft", "known_error": "On insulators without a U in our tests, it told rightly whether a magnet has a net moment or is an antiferromagnet in 124 of 135, missed measured ordered moments by 0.4 μB on average, and gave an order to 9 of 22 that really have none. Its competing phases and elements may have used any of our builds. Put on one zero, their energies agreed within 0.13 meV per atom in nine of ten, but about one magnetic run in fifty ended in another state."}, "notes": ["The moments are spins alone, and a site's is that within a sphere whose radius is about 0.4 of its atom's shortest bond.", "A label such as Nb2 counts that element's sites, in the structure's order.", "The values with spin–orbit coupling rest on a further run, with no atom moved and the spins started along c. All the others leave it out."], "caution": "Some of these results are doubtful; see the notes after them.", "structure": {"cell": {"a": 7.867, "c": 19.716}, "sites": [["Al", "3a", 0, 0, 0], ["Nb", "3a", 0, 0, 0.3898], ["Nb", "9b", 0.2045, 0.7955, 0.1976], ["Te", "3a", 0, 0, 0.1333], ["Te", "3a", 0, 0, 0.6357], ["Te", "9b", 0.179, 0.821, 0.9494], ["Te", "9b", 0.1801, 0.8199, 0.4485]], "relaxed_in": "r²SCAN+rVV10", "starting_structure": "a calculated one, made by putting other elements into a structure from the Materials Project or the Crystallography Open Database and relaxing it with the learned potential PET-OMat"}, "values": {"magnetic_order": "ferromagnetic", "kind_of_order_is_decided_in_this_method": true, "net_moment_μB_per_formula_unit": 1.0, "magnetisation_T": 0.033, "site_moments_μB": {"Nb2": 0.09, "Nb1": 0.47}, "with_spin_orbit": {"sizes_of_spin_moments_μB": {"Nb": {"from": 0.1, "to": 0.46}}, "net_spin_moment_μB_per_formula_unit": 0.99}, "without_it_on_the_same_k_points": {"sizes_of_spin_moments_μB": {"Nb": {"from": 0.09, "to": 0.47}}, "net_spin_moment_μB_per_formula_unit": 1.0}, "list_of_orders": [{"order": "parallel spins", "energy_meV_per_magnetic_atom": 0}, {"order": "spins opposed in all of the Nb1–Nb1 pairs at 7.99 Å (0.4 μB on Nb)", "energy_meV_per_magnetic_atom": 8.8}]}, "ground_state": {"method": "r²SCAN+rVV10", "program": "dft", "energy_above_hull_meV_per_atom": 8}, "notes_on_the_results": {"notes": ["By their coarse meshes of k-points, the list's energies can be several meV off.", "The crystal's relaxation began in space group F-43m with 13 atoms in the primitive cell, and didn't keep that symmetry.", "This is the lowest state found from 21 collinear starts. The list's distances and energies, per magnetic atom, are from rougher runs with fewer k-points, on one structure close to the final one. The atoms that count as magnetic here are 1/4 of the Nb.", "The starting structure's symmetry leaves electrons in a partly filled degenerate level, so strains that split it were tried too, and led to this state.", "Calculated moments can open a gap as narrow as this crystal's in one that is really a metal, as r²SCAN's do in TaSe₂, though a real gap may also be wider."]}}